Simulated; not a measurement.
{"formula": "InSb3Se6", "space_group": "P2_1/m", "property": "infrared spectrum", "method": {"name": "r²SCAN+rVV10, from the harmonic vibrations at Γ and the Born charges, with the response to a field in r²SCAN", "program": "dft", "known_error": "In our tests of r²SCAN on 200 measured infrared and Raman lines of 41 crystals, half of the frequencies were within 1.6% and nine in ten within 7%, soft ones worst, but no intensity was compared with a measurement."}, "notes": ["By symmetry, the optical modes are 20Ag + 10Bg, seen in Raman spectra alone; and 9Au + 18Bu, seen in infrared spectra alone.", "Only a few kinds of bond are examined in naming a mode's motion, so it may also stretch others.", "The lines are at their harmonic, transverse frequencies. Stability away from Γ wasn't calculated. Intensities are areas, averaged over directions and for a mole of the formula as it's written. A relative one has the largest as 100, and is null where symmetry forbids the line. Brackets give the direction of the field that is absorbed. Only the main shares of the kinetic energy are given.", "The values leave out spin–orbit coupling."], "caution": "The crystal's structure or ground state is in some doubt; see the notes after the results.", "structure": {"cell": {"a": 9.44, "b": 3.988, "c": 14.643, "beta": 89.5}, "sites": [["In", "2e", 0.1462, 0.25, 0.4466], ["Sb", "2e", 0.3278, 0.25, 0.9621], ["Sb", "2e", 0.5105, 0.25, 0.6373], ["Sb", "2e", 0.9738, 0.25, 0.2013], ["Se", "2e", 0.0237, 0.25, 0.6136], ["Se", "2e", -0.038, 0.25, -0.0893], ["Se", "2e", 0.3213, 0.25, 0.2976], ["Se", "2e", 0.5911, 0.25, 0.9097], ["Se", "2e", 0.6615, 0.25, 0.4854], ["Se", "2e", 0.6984, 0.25, 0.1831]], "relaxed_in": "r²SCAN+rVV10", "starting_structure": "a calculated one from the Alexandria database"}, "values": {"infrared_active_lines": 27, "strongest_line_cm-1": 76, "its_intensity_km_per_mol": 622, "total_intensity_km_per_mol": 3226, "highest_polar_longitudinal_frequency_cm-1": 229, "lines": [{"frequency_cm-1": 21, "symmetry": "Bu (⊥ b)", "relative_intensity": 1, "raman_active": false, "kinetic_energy": "Se 50%, Sb 37%"}, {"frequency_cm-1": 26, "symmetry": "Au (∥ b)", "relative_intensity": 3, "raman_active": false, "kinetic_energy": "Sb 57%, Se 34%"}, {"frequency_cm-1": 31, "symmetry": "Ag", "relative_intensity": null, "raman_active": true, "kinetic_energy": "Se 57%, Sb 42%"}, {"frequency_cm-1": 31, "symmetry": "Bu (⊥ b)", "relative_intensity": 0, "raman_active": false, "kinetic_energy": "Se 54%, Sb 41%"}, {"frequency_cm-1": 35, "symmetry": "Bu (⊥ b)", "relative_intensity": 1, "raman_active": false, "kinetic_energy": "Sb 55%, Se 44%"}, {"frequency_cm-1": 40, "symmetry": "Au (∥ b)", "relative_intensity": 10, "raman_active": false, "kinetic_energy": "Sb 68%, Se 32%"}, {"frequency_cm-1": 44, "symmetry": "Bg", "relative_intensity": null, "raman_active": true, "kinetic_energy": "Sb 83%, Se 16%"}, {"frequency_cm-1": 50, "symmetry": "Ag", "relative_intensity": null, "raman_active": true, "kinetic_energy": "Sb 40%, In 31%, Se 29%"}, {"frequency_cm-1": 50, "symmetry": "Bg", "relative_intensity": null, "raman_active": true, "kinetic_energy": "Sb 81%, Se 16%"}, {"frequency_cm-1": 54, "symmetry": "Bg", "relative_intensity": null, "raman_active": true, "kinetic_energy": "Sb 69%, Se 23%"}, {"frequency_cm-1": 55, "symmetry": "Ag", "relative_intensity": null, "raman_active": true, "kinetic_energy": "Sb 51%, Se 37%"}, {"frequency_cm-1": 60, "symmetry": "Ag", "relative_intensity": null, "raman_active": true, "kinetic_energy": "Sb 50%, Se 43%"}, {"frequency_cm-1": 60, "symmetry": "Bu (⊥ b)", "relative_intensity": 7, "raman_active": false, "kinetic_energy": "Se 46%, In 29%, Sb 25%"}, {"frequency_cm-1": 62, "symmetry": "Au (∥ b)", "relative_intensity": 6, "raman_active": false, "kinetic_energy": "In 40%, Se 33%, Sb 27%"}, {"frequency_cm-1": 66, "symmetry": "Bg", "relative_intensity": null, "raman_active": true, "kinetic_energy": "In 57%, Se 31%"}, {"frequency_cm-1": 67, "symmetry": "Ag", "relative_intensity": null, "raman_active": true, "kinetic_energy": "Se 55%, Sb 35%"}, {"frequency_cm-1": 68, "symmetry": "Ag", "relative_intensity": null, "raman_active": true, "kinetic_energy": "Se 51%, Sb 41%"}, {"frequency_cm-1": 76, "symmetry": "Au (∥ b)", "relative_intensity": 100, "raman_active": false, "kinetic_energy": "Se 69%, Sb 30%", "motion": "stretches Sb–Se"}, {"frequency_cm-1": 79, "symmetry": "Bu (⊥ b)", "relative_intensity": 5, "raman_active": false, "kinetic_energy": "Se 51%, Sb 48%"}, {"frequency_cm-1": 87, "symmetry": "Au (∥ b)", "relative_intensity": 41, "raman_active": false, "kinetic_energy": "Se 72%, Sb 24%"}, {"frequency_cm-1": 90, "symmetry": "Bg", "relative_intensity": null, "raman_active": true, "kinetic_energy": "Se 94%", "motion": "stretches Sb–Se"}, {"frequency_cm-1": 98, "symmetry": "Bu (⊥ b)", "relative_intensity": 12, "raman_active": false, "kinetic_energy": "Se 48%, In 33%, Sb 19%"}, {"frequency_cm-1": 100, "symmetry": "Bu (⊥ b)", "relative_intensity": 14, "raman_active": false, "kinetic_energy": "Se 67%, Sb 33%"}, {"frequency_cm-1": 102, "symmetry": "Ag", "relative_intensity": null, "raman_active": true, "kinetic_energy": "Se 65%, Sb 33%"}, {"frequency_cm-1": 104, "symmetry": "Ag", "relative_intensity": null, "raman_active": true, "kinetic_energy": "Se 74%, Sb 19%"}, {"frequency_cm-1": 115, "symmetry": "Bg", "relative_intensity": null, "raman_active": true, "kinetic_energy": "Se 100%"}, {"frequency_cm-1": 115, "symmetry": "Bu (⊥ b)", "relative_intensity": 16, "raman_active": false, "kinetic_energy": "Se 77%, Sb 19%", "motion": "stretches In–Se"}, {"frequency_cm-1": 117, "symmetry": "Ag", "relative_intensity": null, "raman_active": true, "kinetic_energy": "Se 52%, Sb 42%"}, {"frequency_cm-1": 121, "symmetry": "Ag", "relative_intensity": null, "raman_active": true, "kinetic_energy": "Se 71%, In 23%"}, {"frequency_cm-1": 123, "symmetry": "Au (∥ b)", "relative_intensity": 15, "raman_active": false, "kinetic_energy": "Se 95%", "motion": "stretches Sb–Se"}, {"frequency_cm-1": 128, "symmetry": "Bu (⊥ b)", "relative_intensity": 25, "raman_active": false, "kinetic_energy": "Se 90%", "motion": "stretches Sb–Se"}, {"frequency_cm-1": 135, "symmetry": "Bg", "relative_intensity": null, "raman_active": true, "kinetic_energy": "Se 98%", "motion": "stretches Sb–Se"}, {"frequency_cm-1": 136, "symmetry": "Au (∥ b)", "relative_intensity": 64, "raman_active": false, "kinetic_energy": "Se 82%", "motion": "stretches Sb–Se and In–Se"}, {"frequency_cm-1": 143, "symmetry": "Ag", "relative_intensity": null, "raman_active": true, "kinetic_energy": "Se 75%, Sb 24%", "motion": "stretches Sb–Se"}, {"frequency_cm-1": 145, "symmetry": "Bg", "relative_intensity": null, "raman_active": true, "kinetic_energy": "Se 84%, Sb 16%", "motion": "stretches Sb–Se"}, {"frequency_cm-1": 146, "symmetry": "Au (∥ b)", "relative_intensity": 15, "raman_active": false, "kinetic_energy": "Se 69%, In 23%", "motion": "stretches In–Se"}, {"frequency_cm-1": 154, "symmetry": "Bg", "relative_intensity": null, "raman_active": true, "kinetic_energy": "Se 67%, In 30%", "motion": "stretches In–Se"}, {"frequency_cm-1": 156, "symmetry": "Bu (⊥ b)", "relative_intensity": 26, "raman_active": false, "kinetic_energy": "Se 88%", "motion": "stretches In–Se"}, {"frequency_cm-1": 158, "symmetry": "Au (∥ b)", "relative_intensity": 23, "raman_active": false, "kinetic_energy": "Se 64%, Sb 34%", "motion": "stretches Sb–Se"}, {"frequency_cm-1": 159, "symmetry": "Bu (⊥ b)", "relative_intensity": 21, "raman_active": false, "kinetic_energy": "Se 73%, In 24%", "motion": "stretches In–Se"}, {"frequency_cm-1": 161, "symmetry": "Ag", "relative_intensity": null, "raman_active": true, "kinetic_energy": "Se 57%, In 40%", "motion": "stretches In–Se"}, {"frequency_cm-1": 162, "symmetry": "Bu (⊥ b)", "relative_intensity": 53, "raman_active": false, "kinetic_energy": "Se 66%, Sb 32%", "motion": "stretches Sb–Se"}, {"frequency_cm-1": 163, "symmetry": "Ag", "relative_intensity": null, "raman_active": true, "kinetic_energy": "Se 64%, Sb 35%", "motion": "stretches Sb–Se"}, {"frequency_cm-1": 167, "symmetry": "Bg", "relative_intensity": null, "raman_active": true, "kinetic_energy": "Se 71%, Sb 28%", "motion": "stretches Sb–Se"}, {"frequency_cm-1": 168, "symmetry": "Ag", "relative_intensity": null, "raman_active": true, "kinetic_energy": "Se 98%", "motion": "stretches In–Se"}, {"frequency_cm-1": 177, "symmetry": "Bu (⊥ b)", "relative_intensity": 0, "raman_active": false, "kinetic_energy": "Se 62%, In 24%", "motion": "stretches In–Se"}, {"frequency_cm-1": 189, "symmetry": "Ag", "relative_intensity": null, "raman_active": true, "kinetic_energy": "Se 65%, Sb 22%", "motion": "stretches Sb–Se and In–Se"}, {"frequency_cm-1": 195, "symmetry": "Ag", "relative_intensity": null, "raman_active": true, "kinetic_energy": "Se 58%, Sb 31%", "motion": "stretches Sb–Se"}, {"frequency_cm-1": 197, "symmetry": "Bu (⊥ b)", "relative_intensity": 17, "raman_active": false, "kinetic_energy": "Se 58%, Sb 38%", "motion": "stretches Sb–Se"}, {"frequency_cm-1": 201, "symmetry": "Ag", "relative_intensity": null, "raman_active": true, "kinetic_energy": "Se 58%, In 23%, Sb 18%", "motion": "stretches In–Se and Sb–Se"}, {"frequency_cm-1": 202, "symmetry": "Bu (⊥ b)", "relative_intensity": 25, "raman_active": false, "kinetic_energy": "Se 52%, Sb 28%, In 19%", "motion": "stretches Sb–Se and In–Se"}, {"frequency_cm-1": 204, "symmetry": "Ag", "relative_intensity": null, "raman_active": true, "kinetic_energy": "Se 64%, Sb 34%", "motion": "stretches Sb–Se"}, {"frequency_cm-1": 213, "symmetry": "Bu (⊥ b)", "relative_intensity": 10, "raman_active": false, "kinetic_energy": "Se 60%, Sb 39%", "motion": "stretches Sb–Se"}, {"frequency_cm-1": 216, "symmetry": "Ag", "relative_intensity": null, "raman_active": true, "kinetic_energy": "Se 66%, Sb 32%", "motion": "stretches Sb–Se"}, {"frequency_cm-1": 219, "symmetry": "Bu (⊥ b)", "relative_intensity": 0, "raman_active": false, "kinetic_energy": "Se 57%, Sb 37%", "motion": "stretches Sb–Se"}, {"frequency_cm-1": 224, "symmetry": "Ag", "relative_intensity": null, "raman_active": true, "kinetic_energy": "Se 61%, Sb 39%", "motion": "stretches Sb–Se"}, {"frequency_cm-1": 227, "symmetry": "Bu (⊥ b)", "relative_intensity": 4, "raman_active": false, "kinetic_energy": "Se 58%, Sb 41%", "motion": "stretches Sb–Se"}]}, "ground_state": {"method": "r²SCAN+rVV10", "program": "dft", "energy_above_hull_meV_per_atom": 12, "magnetic_order": "none"}, "notes_on_the_results": {"notes": ["The Born charges, as means over directions and each element's atoms, are 3.96 for In, 3.70 for Sb and −2.51 for Se. A line's dipole needn't follow from the mean Born charges, since their principal values run from 2.60 to 4.83 for In, from 1.44 to 6.26 for Sb and from −4.19 to −0.71 for Se.", "The remaining notes are on the crystal's structure and ground state.", "The crystal's relaxation moved far from the starting structure.", "The ground state's band edges weren't searched for again with spin–orbit coupling, so its gap with that may be too wide.", "In r²SCAN+rVV10, a gap as narrow as this crystal's is often half the real one, or less."]}, "run_times": {"this_property": ["r²SCAN+rVV10 finite-difference Γ-point phonons with their ground state, 2 runs (20 atoms): 16 min (72 k-points) and 30 min (264 k-points) on 16 vCPUs.", "r²SCAN DFPT permittivity and Born charges with their ground state (20 atoms, 72 k-points, 120-point k-mesh for the density and further k-points of its own for the field's response): 3.7 min on 16 vCPUs (AMD EPYC).", "Together these used 13 vCPU-hours."]}}